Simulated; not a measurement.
{"series": "A molecule breaks one of a surface atom's bonds (the proton's relay: none; the surface: α-cristobalite SiO₂(101) with 4.9 single silanols per nm²; the site: 1; the bond: to *O (a back bond); the atom's end groups: F; the atom's bonds to the solid: 3; the atom's replaced neighbours: 1 S)", "what_changes": "the etchant", "about": "These values are gathered from the members' own records, and the series may have further members that aren't given here. A pair of members is compared in the methods that have both. The methods disagree on it if two put it in opposite orders, each by more than any stated margin, and it's otherwise too close to tell if one is within that margin. Signs are counted likewise. A percentage is null where the mean size is within the margin. Agreement between methods doesn't show that they're right.", "quantities": [{"quantity": "the barrier from the lowest earlier minimum on the surface to the saddle, in eV", "methods_and_checks": [{"for": ["CH₃F"], "about": "Plane-wave PAW DFT on slabs in the DFT code, with no zero-point terms. A learned potential proposed the structures, r²SCAN+rVV10 converged them, and any other method is a single point on those. Where 17 saddles from the same search were set against experiments, mostly for small molecules on silicon and metals, r²SCAN+rVV10's energy from the gas was off by 0.38 eV on average (70% of their mean size), and too low in 16. Against seven measured activation energies of eliminations from silanes, halodisilanes and germanes in the gas, r²SCAN+rVV10 with zero-point terms was off by 0.18 eV on average (8%), and missed our mark on the changes between like reactions (0.28 eV off, or about 100% of their mean size). On those molecules ωB97M-V (7%) and CCSD(T) (5%) met our marks. The highest step of one atom's removal didn't predict the measured activation energies of eight whole etches of Si and SiO₂, and missed our mark. Three of those, all by halogens or their atoms, had a stage for which no path to a stable product was found, and the other five were off by 0.8 eV on average (about 80%). RPBE has no dispersion term, so can put a state that dispersion binds, as it does a large adsorbed molecule, far too high. The methods' agreement is therefore also counted without it."}, {"for": ["HCl", "HF", "H₂O"], "about": "Plane-wave PAW DFT on slabs in the DFT code, with no zero-point terms. A learned potential proposed the structures, r²SCAN+rVV10 converged them, and any other method is a single point on those. Where 17 saddles from the same search were set against experiments, mostly for small molecules on silicon and metals, r²SCAN+rVV10's energy from the gas was off by 0.38 eV on average (70% of their mean size), and too low in 16. Against seven measured activation energies of eliminations from silanes, halodisilanes and germanes in the gas, r²SCAN+rVV10 with zero-point terms was off by 0.18 eV on average (8%), and missed our mark on the changes between like reactions (0.28 eV off, or about 100% of their mean size). On those molecules ωB97M-V (7%) and CCSD(T) (5%) met our marks. The highest step of one atom's removal didn't predict the measured activation energies of eight whole etches of Si and SiO₂, and missed our mark. Three of those, all by halogens or their atoms, had a stage for which no path to a stable product was found, and the other five were off by 0.8 eV on average (about 80%). RPBE has no dispersion term, so can put a state that dispersion binds, as it does a large adsorbed molecule, far too high. The methods' agreement is therefore also counted without it. A value “on a cluster” is a hybrid's on the slab, corrected to the named method on a cluster that is cut from it, and so isn't independent of that hybrid's."}], "members": [{"member": "CH₃F", "note": "No path was found."}, {"member": "HCl", "r²SCAN+rVV10": 1.61, "CCSD(T) on a cluster": 1.77, "HSE06-D3(BJ)": 1.61, "rev-vdW-DF2": 1.54, "RPBE": 1.63, "ωB97M-V": 1.62}, {"member": "HF", "r²SCAN+rVV10": 1.62, "CCSD(T) on a cluster": 1.79, "HSE06-D3(BJ)": 1.73, "rev-vdW-DF2": 1.6, "RPBE": 1.71, "ωB97M-V": 1.68}, {"member": "H₂O", "r²SCAN+rVV10": 1.83, "CCSD(T) on a cluster": 2.03, "HSE06-D3(BJ)": 1.89, "rev-vdW-DF2": 1.78, "RPBE": 1.95, "ωB97M-V": 1.92}], "agreement": {"margin": 0.03, "all methods but CCSD(T) on a cluster and RPBE": {"on_each_member's_sign": {"agree": 3, "disagree": 0}, "on_each_pair's_order": {"agree": 2, "disagree": 0, "too_close_to_tell": 1}}, "all methods": {"on_each_member's_sign": {"agree": 3, "disagree": 0}, "on_each_pair's_order": {"agree": 2, "disagree": 0, "too_close_to_tell": 1}}, "HSE06-D3(BJ) against r²SCAN+rVV10": {"on_each_member's_sign": {"agree": 3, "disagree": 0}, "on_each_pair's_order": {"agree": 2, "disagree": 0, "too_close_to_tell": 1}, "mean_difference": 0.0567, "mean_absolute_difference_as_percent_of_the_mean_size": 3.4, "mean_absolute_difference_in_changes_between_members_as_percent_of_their_mean_size": 50.0}, "rev-vdW-DF2 against r²SCAN+rVV10": {"on_each_member's_sign": {"agree": 3, "disagree": 0}, "on_each_pair's_order": {"agree": 2, "disagree": 0, "too_close_to_tell": 1}, "mean_difference": -0.0467, "mean_absolute_difference_as_percent_of_the_mean_size": 2.8, "mean_absolute_difference_in_changes_between_members_as_percent_of_their_mean_size": 22.7}, "ωB97M-V against r²SCAN+rVV10": {"on_each_member's_sign": {"agree": 3, "disagree": 0}, "on_each_pair's_order": {"agree": 2, "disagree": 0, "too_close_to_tell": 1}, "mean_difference": 0.0533, "mean_absolute_difference_as_percent_of_the_mean_size": 3.2, "mean_absolute_difference_in_changes_between_members_as_percent_of_their_mean_size": 36.4}, "CCSD(T) on a cluster against r²SCAN+rVV10": {"on_each_member's_sign": {"agree": 3, "disagree": 0}, "on_each_pair's_order": {"agree": 2, "disagree": 0, "too_close_to_tell": 1}, "mean_difference": 0.177, "mean_absolute_difference_as_percent_of_the_mean_size": 10.5, "mean_absolute_difference_in_changes_between_members_as_percent_of_their_mean_size": 18.2}, "RPBE against r²SCAN+rVV10": {"on_each_member's_sign": {"agree": 3, "disagree": 0}, "on_each_pair's_order": {"agree": 2, "disagree": 0, "too_close_to_tell": 1}, "mean_difference": 0.0767, "mean_absolute_difference_as_percent_of_the_mean_size": 4.5, "mean_absolute_difference_in_changes_between_members_as_percent_of_their_mean_size": 45.5}}}, {"quantity": "the largest rise on the whole way from the reactants to the products, any desorption included, in eV", "methods_and_checks": [{"for": ["CH₃F"], "about": "Plane-wave PAW DFT on slabs in the DFT code, with no zero-point terms. A learned potential proposed the structures, r²SCAN+rVV10 converged them, and any other method is a single point on those. Where 17 saddles from the same search were set against experiments, mostly for small molecules on silicon and metals, r²SCAN+rVV10's energy from the gas was off by 0.38 eV on average (70% of their mean size), and too low in 16. Against seven measured activation energies of eliminations from silanes, halodisilanes and germanes in the gas, r²SCAN+rVV10 with zero-point terms was off by 0.18 eV on average (8%), and missed our mark on the changes between like reactions (0.28 eV off, or about 100% of their mean size). On those molecules ωB97M-V (7%) and CCSD(T) (5%) met our marks. The highest step of one atom's removal didn't predict the measured activation energies of eight whole etches of Si and SiO₂, and missed our mark. Three of those, all by halogens or their atoms, had a stage for which no path to a stable product was found, and the other five were off by 0.8 eV on average (about 80%). RPBE has no dispersion term, so can put a state that dispersion binds, as it does a large adsorbed molecule, far too high. The methods' agreement is therefore also counted without it."}, {"for": ["HCl", "HF", "H₂O"], "about": "Plane-wave PAW DFT on slabs in the DFT code, with no zero-point terms. A learned potential proposed the structures, r²SCAN+rVV10 converged them, and any other method is a single point on those. Where 17 saddles from the same search were set against experiments, mostly for small molecules on silicon and metals, r²SCAN+rVV10's energy from the gas was off by 0.38 eV on average (70% of their mean size), and too low in 16. Against seven measured activation energies of eliminations from silanes, halodisilanes and germanes in the gas, r²SCAN+rVV10 with zero-point terms was off by 0.18 eV on average (8%), and missed our mark on the changes between like reactions (0.28 eV off, or about 100% of their mean size). On those molecules ωB97M-V (7%) and CCSD(T) (5%) met our marks. The highest step of one atom's removal didn't predict the measured activation energies of eight whole etches of Si and SiO₂, and missed our mark. Three of those, all by halogens or their atoms, had a stage for which no path to a stable product was found, and the other five were off by 0.8 eV on average (about 80%). RPBE has no dispersion term, so can put a state that dispersion binds, as it does a large adsorbed molecule, far too high. The methods' agreement is therefore also counted without it. A value “on a cluster” is a hybrid's on the slab, corrected to the named method on a cluster that is cut from it, and so isn't independent of that hybrid's."}], "members": [{"member": "CH₃F", "note": "No path was found."}, {"member": "HCl", "r²SCAN+rVV10": 1.61, "CCSD(T) on a cluster": 1.77, "HSE06-D3(BJ)": 1.61, "rev-vdW-DF2": 1.54, "RPBE": 1.63, "ωB97M-V": 1.62}, {"member": "HF", "r²SCAN+rVV10": 1.62, "CCSD(T) on a cluster": 1.79, "HSE06-D3(BJ)": 1.73, "rev-vdW-DF2": 1.6, "RPBE": 1.71, "ωB97M-V": 1.68}, {"member": "H₂O", "r²SCAN+rVV10": 1.83, "CCSD(T) on a cluster": 2.03, "HSE06-D3(BJ)": 1.89, "rev-vdW-DF2": 1.78, "RPBE": 1.95, "ωB97M-V": 1.92}], "agreement": {"margin": 0.03, "all methods but CCSD(T) on a cluster and RPBE": {"on_each_member's_sign": {"agree": 3, "disagree": 0}, "on_each_pair's_order": {"agree": 2, "disagree": 0, "too_close_to_tell": 1}}, "all methods": {"on_each_member's_sign": {"agree": 3, "disagree": 0}, "on_each_pair's_order": {"agree": 2, "disagree": 0, "too_close_to_tell": 1}}, "HSE06-D3(BJ) against r²SCAN+rVV10": {"on_each_member's_sign": {"agree": 3, "disagree": 0}, "on_each_pair's_order": {"agree": 2, "disagree": 0, "too_close_to_tell": 1}, "mean_difference": 0.0567, "mean_absolute_difference_as_percent_of_the_mean_size": 3.4, "mean_absolute_difference_in_changes_between_members_as_percent_of_their_mean_size": 50.0}, "rev-vdW-DF2 against r²SCAN+rVV10": {"on_each_member's_sign": {"agree": 3, "disagree": 0}, "on_each_pair's_order": {"agree": 2, "disagree": 0, "too_close_to_tell": 1}, "mean_difference": -0.0467, "mean_absolute_difference_as_percent_of_the_mean_size": 2.8, "mean_absolute_difference_in_changes_between_members_as_percent_of_their_mean_size": 22.7}, "ωB97M-V against r²SCAN+rVV10": {"on_each_member's_sign": {"agree": 3, "disagree": 0}, "on_each_pair's_order": {"agree": 2, "disagree": 0, "too_close_to_tell": 1}, "mean_difference": 0.0533, "mean_absolute_difference_as_percent_of_the_mean_size": 3.2, "mean_absolute_difference_in_changes_between_members_as_percent_of_their_mean_size": 36.4}, "CCSD(T) on a cluster against r²SCAN+rVV10": {"on_each_member's_sign": {"agree": 3, "disagree": 0}, "on_each_pair's_order": {"agree": 2, "disagree": 0, "too_close_to_tell": 1}, "mean_difference": 0.177, "mean_absolute_difference_as_percent_of_the_mean_size": 10.5, "mean_absolute_difference_in_changes_between_members_as_percent_of_their_mean_size": 18.2}, "RPBE against r²SCAN+rVV10": {"on_each_member's_sign": {"agree": 3, "disagree": 0}, "on_each_pair's_order": {"agree": 2, "disagree": 0, "too_close_to_tell": 1}, "mean_difference": 0.0767, "mean_absolute_difference_as_percent_of_the_mean_size": 4.5, "mean_absolute_difference_in_changes_between_members_as_percent_of_their_mean_size": 45.5}}}, {"quantity": "the saddle's energy from the gas, in eV", "methods_and_checks": [{"for": ["CH₃F"], "about": "Plane-wave PAW DFT on slabs in the DFT code, with no zero-point terms. A learned potential proposed the structures, r²SCAN+rVV10 converged them, and any other method is a single point on those. Where 17 saddles from the same search were set against experiments, mostly for small molecules on silicon and metals, r²SCAN+rVV10's energy from the gas was off by 0.38 eV on average (70% of their mean size), and too low in 16. Against seven measured activation energies of eliminations from silanes, halodisilanes and germanes in the gas, r²SCAN+rVV10 with zero-point terms was off by 0.18 eV on average (8%), and missed our mark on the changes between like reactions (0.28 eV off, or about 100% of their mean size). On those molecules ωB97M-V (7%) and CCSD(T) (5%) met our marks. The highest step of one atom's removal didn't predict the measured activation energies of eight whole etches of Si and SiO₂, and missed our mark. Three of those, all by halogens or their atoms, had a stage for which no path to a stable product was found, and the other five were off by 0.8 eV on average (about 80%). RPBE has no dispersion term, so can put a state that dispersion binds, as it does a large adsorbed molecule, far too high. The methods' agreement is therefore also counted without it."}, {"for": ["HCl", "HF", "H₂O"], "about": "Plane-wave PAW DFT on slabs in the DFT code, with no zero-point terms. A learned potential proposed the structures, r²SCAN+rVV10 converged them, and any other method is a single point on those. Where 17 saddles from the same search were set against experiments, mostly for small molecules on silicon and metals, r²SCAN+rVV10's energy from the gas was off by 0.38 eV on average (70% of their mean size), and too low in 16. Against seven measured activation energies of eliminations from silanes, halodisilanes and germanes in the gas, r²SCAN+rVV10 with zero-point terms was off by 0.18 eV on average (8%), and missed our mark on the changes between like reactions (0.28 eV off, or about 100% of their mean size). On those molecules ωB97M-V (7%) and CCSD(T) (5%) met our marks. The highest step of one atom's removal didn't predict the measured activation energies of eight whole etches of Si and SiO₂, and missed our mark. Three of those, all by halogens or their atoms, had a stage for which no path to a stable product was found, and the other five were off by 0.8 eV on average (about 80%). RPBE has no dispersion term, so can put a state that dispersion binds, as it does a large adsorbed molecule, far too high. The methods' agreement is therefore also counted without it. A value “on a cluster” is a hybrid's on the slab, corrected to the named method on a cluster that is cut from it, and so isn't independent of that hybrid's."}], "members": [{"member": "CH₃F", "note": "No path was found."}, {"member": "HCl", "r²SCAN+rVV10": 1.13, "CCSD(T) on a cluster": 1.34, "HSE06-D3(BJ)": 1.13, "rev-vdW-DF2": 1.1, "RPBE": 1.49, "ωB97M-V": 1.19}, {"member": "HF", "r²SCAN+rVV10": 0.89, "CCSD(T) on a cluster": 1.16, "HSE06-D3(BJ)": 1.04, "rev-vdW-DF2": 0.93, "RPBE": 1.29, "ωB97M-V": 1.04}, {"member": "H₂O", "r²SCAN+rVV10": 1.18, "CCSD(T) on a cluster": 1.42, "HSE06-D3(BJ)": 1.28, "rev-vdW-DF2": 1.18, "RPBE": 1.63, "ωB97M-V": 1.32}], "agreement": {"margin": 0.03, "all methods but CCSD(T) on a cluster and RPBE": {"on_each_member's_sign": {"agree": 3, "disagree": 0}, "on_each_pair's_order": {"agree": 3, "disagree": 0}}, "all methods": {"on_each_member's_sign": {"agree": 3, "disagree": 0}, "on_each_pair's_order": {"agree": 3, "disagree": 0}}, "HSE06-D3(BJ) against r²SCAN+rVV10": {"on_each_member's_sign": {"agree": 3, "disagree": 0}, "on_each_pair's_order": {"agree": 3, "disagree": 0}, "mean_difference": 0.0833, "mean_absolute_difference_as_percent_of_the_mean_size": 7.8, "mean_absolute_difference_in_changes_between_members_as_percent_of_their_mean_size": 51.7}, "rev-vdW-DF2 against r²SCAN+rVV10": {"on_each_member's_sign": {"agree": 3, "disagree": 0}, "on_each_pair's_order": {"agree": 3, "disagree": 0}, "mean_difference": 0.00333, "mean_absolute_difference_as_percent_of_the_mean_size": 2.2, "mean_absolute_difference_in_changes_between_members_as_percent_of_their_mean_size": 24.1}, "ωB97M-V against r²SCAN+rVV10": {"on_each_member's_sign": {"agree": 3, "disagree": 0}, "on_each_pair's_order": {"agree": 3, "disagree": 0}, "mean_difference": 0.117, "mean_absolute_difference_as_percent_of_the_mean_size": 10.9, "mean_absolute_difference_in_changes_between_members_as_percent_of_their_mean_size": 31.0}, "CCSD(T) on a cluster against r²SCAN+rVV10": {"on_each_member's_sign": {"agree": 3, "disagree": 0}, "on_each_pair's_order": {"agree": 3, "disagree": 0}, "mean_difference": 0.24, "mean_absolute_difference_as_percent_of_the_mean_size": 22.5, "mean_absolute_difference_in_changes_between_members_as_percent_of_their_mean_size": 20.7}, "RPBE against r²SCAN+rVV10": {"on_each_member's_sign": {"agree": 3, "disagree": 0}, "on_each_pair's_order": {"agree": 3, "disagree": 0}, "mean_difference": 0.403, "mean_absolute_difference_as_percent_of_the_mean_size": 37.8, "mean_absolute_difference_in_changes_between_members_as_percent_of_their_mean_size": 31.0}}}, {"quantity": "the reaction energy, in eV", "methods_and_checks": [{"for": ["CH₃F"], "about": "Plane-wave PAW DFT on slabs in the DFT code, with no zero-point terms. A learned potential proposed the structures, r²SCAN+rVV10 converged them, and any other method is a single point on those. Where 17 saddles from the same search were set against experiments, mostly for small molecules on silicon and metals, r²SCAN+rVV10's energy from the gas was off by 0.38 eV on average (70% of their mean size), and too low in 16. Against seven measured activation energies of eliminations from silanes, halodisilanes and germanes in the gas, r²SCAN+rVV10 with zero-point terms was off by 0.18 eV on average (8%), and missed our mark on the changes between like reactions (0.28 eV off, or about 100% of their mean size). On those molecules ωB97M-V (7%) and CCSD(T) (5%) met our marks. The highest step of one atom's removal didn't predict the measured activation energies of eight whole etches of Si and SiO₂, and missed our mark. Three of those, all by halogens or their atoms, had a stage for which no path to a stable product was found, and the other five were off by 0.8 eV on average (about 80%). RPBE has no dispersion term, so can put a state that dispersion binds, as it does a large adsorbed molecule, far too high. The methods' agreement is therefore also counted without it."}, {"for": ["HCl", "HF", "H₂O"], "about": "Plane-wave PAW DFT on slabs in the DFT code, with no zero-point terms. A learned potential proposed the structures, r²SCAN+rVV10 converged them, and any other method is a single point on those. Where 17 saddles from the same search were set against experiments, mostly for small molecules on silicon and metals, r²SCAN+rVV10's energy from the gas was off by 0.38 eV on average (70% of their mean size), and too low in 16. Against seven measured activation energies of eliminations from silanes, halodisilanes and germanes in the gas, r²SCAN+rVV10 with zero-point terms was off by 0.18 eV on average (8%), and missed our mark on the changes between like reactions (0.28 eV off, or about 100% of their mean size). On those molecules ωB97M-V (7%) and CCSD(T) (5%) met our marks. The highest step of one atom's removal didn't predict the measured activation energies of eight whole etches of Si and SiO₂, and missed our mark. Three of those, all by halogens or their atoms, had a stage for which no path to a stable product was found, and the other five were off by 0.8 eV on average (about 80%). RPBE has no dispersion term, so can put a state that dispersion binds, as it does a large adsorbed molecule, far too high. The methods' agreement is therefore also counted without it. A value “on a cluster” is a hybrid's on the slab, corrected to the named method on a cluster that is cut from it, and so isn't independent of that hybrid's."}], "members": [{"member": "CH₃F", "r²SCAN+rVV10": 0.31, "HSE06-D3(BJ)": 0.47, "rev-vdW-DF2": 0.46, "RPBE": 1.27, "ωB97M-V": 0.31}, {"member": "HCl", "note": "It's to the lowest product found, which is at another bond or site than the path. The path's own is +0.77 eV in r²SCAN+rVV10.", "r²SCAN+rVV10": 0.22, "CCSD(T) on a cluster": 0.34, "HSE06-D3(BJ)": 0.21, "rev-vdW-DF2": 0.24, "RPBE": 0.57, "ωB97M-V": 0.24}, {"member": "HF", "note": "It's to the lowest product found, which is at another bond or site than the path. The path's own is +0.03 eV in r²SCAN+rVV10.", "r²SCAN+rVV10": -0.34, "CCSD(T) on a cluster": -0.23, "HSE06-D3(BJ)": -0.21, "rev-vdW-DF2": -0.26, "RPBE": -0.03, "ωB97M-V": -0.28}, {"member": "H₂O", "note": "It's to the lowest product found, which is at another bond or site than the path. The path's own is +0.31 eV in r²SCAN+rVV10.", "r²SCAN+rVV10": -0.18, "CCSD(T) on a cluster": -0.07, "HSE06-D3(BJ)": -0.09, "rev-vdW-DF2": -0.11, "RPBE": 0.24, "ωB97M-V": -0.13}], "agreement": {"margin": 0.03, "all methods but RPBE and CCSD(T) on a cluster": {"on_each_member's_sign": {"agree": 4, "disagree": 0}, "on_each_pair's_order": {"agree": 6, "disagree": 0}}, "all methods": {"on_each_member's_sign": {"agree": 2, "disagree": 1, "too_close_to_tell": 1}, "on_each_pair's_order": {"agree": 6, "disagree": 0}}, "HSE06-D3(BJ) against r²SCAN+rVV10": {"on_each_member's_sign": {"agree": 4, "disagree": 0}, "on_each_pair's_order": {"agree": 6, "disagree": 0}, "mean_difference": 0.0925, "mean_absolute_difference_as_percent_of_the_mean_size": 37.1, "mean_absolute_difference_in_changes_between_members_as_percent_of_their_mean_size": 23.4}, "rev-vdW-DF2 against r²SCAN+rVV10": {"on_each_member's_sign": {"agree": 4, "disagree": 0}, "on_each_pair's_order": {"agree": 6, "disagree": 0}, "mean_difference": 0.08, "mean_absolute_difference_as_percent_of_the_mean_size": 30.5, "mean_absolute_difference_in_changes_between_members_as_percent_of_their_mean_size": 17.0}, "ωB97M-V against r²SCAN+rVV10": {"on_each_member's_sign": {"agree": 4, "disagree": 0}, "on_each_pair's_order": {"agree": 6, "disagree": 0}, "mean_difference": 0.0325, "mean_absolute_difference_as_percent_of_the_mean_size": 12.4, "mean_absolute_difference_in_changes_between_members_as_percent_of_their_mean_size": 8.9}, "RPBE against r²SCAN+rVV10": {"on_each_member's_sign": {"agree": 2, "disagree": 1, "too_close_to_tell": 1}, "on_each_pair's_order": {"agree": 6, "disagree": 0}, "mean_difference": 0.51, "mean_absolute_difference_as_percent_of_the_mean_size": 194.3, "mean_absolute_difference_in_changes_between_members_as_percent_of_their_mean_size": 86.0}, "CCSD(T) on a cluster against r²SCAN+rVV10": {"on_each_member's_sign": {"agree": 3, "disagree": 0}, "on_each_pair's_order": {"agree": 3, "disagree": 0}, "mean_difference": 0.113, "mean_absolute_difference_as_percent_of_the_mean_size": 45.9, "mean_absolute_difference_in_changes_between_members_as_percent_of_their_mean_size": 1.8}}}, {"quantity": "the adsorption energy, in eV", "methods_and_checks": ["Plane-wave PAW DFT on slabs in the DFT code, with no zero-point terms. A learned potential proposed the structures, r²SCAN+rVV10 converged them, and any other method is a single point on those. Where 17 saddles from the same search were set against experiments, mostly for small molecules on silicon and metals, r²SCAN+rVV10's energy from the gas was off by 0.38 eV on average (70% of their mean size), and too low in 16. Against seven measured activation energies of eliminations from silanes, halodisilanes and germanes in the gas, r²SCAN+rVV10 with zero-point terms was off by 0.18 eV on average (8%), and missed our mark on the changes between like reactions (0.28 eV off, or about 100% of their mean size). On those molecules ωB97M-V (7%) and CCSD(T) (5%) met our marks. The highest step of one atom's removal didn't predict the measured activation energies of eight whole etches of Si and SiO₂, and missed our mark. Three of those, all by halogens or their atoms, had a stage for which no path to a stable product was found, and the other five were off by 0.8 eV on average (about 80%). RPBE has no dispersion term, so can put a state that dispersion binds, as it does a large adsorbed molecule, far too high. The methods' agreement is therefore also counted without it. A value “on a cluster” is a hybrid's on the slab, corrected to the named method on a cluster that is cut from it, and so isn't independent of that hybrid's."], "members": [{"member": "HCl", "r²SCAN+rVV10": -0.48, "CCSD(T) on a cluster": -0.43, "HSE06-D3(BJ)": -0.48, "rev-vdW-DF2": -0.44, "RPBE": -0.14, "ωB97M-V": -0.43}, {"member": "HF", "r²SCAN+rVV10": -0.73, "CCSD(T) on a cluster": -0.63, "HSE06-D3(BJ)": -0.69, "rev-vdW-DF2": -0.66, "RPBE": -0.41, "ωB97M-V": -0.64}, {"member": "H₂O", "r²SCAN+rVV10": -0.65, "CCSD(T) on a cluster": -0.61, "HSE06-D3(BJ)": -0.61, "rev-vdW-DF2": -0.6, "RPBE": -0.32, "ωB97M-V": -0.6}], "agreement": {"margin": 0.03, "all methods but CCSD(T) on a cluster and RPBE": {"on_each_member's_sign": {"agree": 3, "disagree": 0}, "on_each_pair's_order": {"agree": 3, "disagree": 0}}, "all methods": {"on_each_member's_sign": {"agree": 3, "disagree": 0}, "on_each_pair's_order": {"agree": 2, "disagree": 0, "too_close_to_tell": 1}}, "HSE06-D3(BJ) against r²SCAN+rVV10": {"on_each_member's_sign": {"agree": 3, "disagree": 0}, "on_each_pair's_order": {"agree": 3, "disagree": 0}, "mean_difference": 0.0267, "mean_absolute_difference_as_percent_of_the_mean_size": 4.3, "mean_absolute_difference_in_changes_between_members_as_percent_of_their_mean_size": 16.0}, "rev-vdW-DF2 against r²SCAN+rVV10": {"on_each_member's_sign": {"agree": 3, "disagree": 0}, "on_each_pair's_order": {"agree": 3, "disagree": 0}, "mean_difference": 0.0533, "mean_absolute_difference_as_percent_of_the_mean_size": 8.6, "mean_absolute_difference_in_changes_between_members_as_percent_of_their_mean_size": 12.0}, "ωB97M-V against r²SCAN+rVV10": {"on_each_member's_sign": {"agree": 3, "disagree": 0}, "on_each_pair's_order": {"agree": 3, "disagree": 0}, "mean_difference": 0.0633, "mean_absolute_difference_as_percent_of_the_mean_size": 10.2, "mean_absolute_difference_in_changes_between_members_as_percent_of_their_mean_size": 16.0}, "CCSD(T) on a cluster against r²SCAN+rVV10": {"on_each_member's_sign": {"agree": 3, "disagree": 0}, "on_each_pair's_order": {"agree": 2, "disagree": 0, "too_close_to_tell": 1}, "mean_difference": 0.0633, "mean_absolute_difference_as_percent_of_the_mean_size": 10.2, "mean_absolute_difference_in_changes_between_members_as_percent_of_their_mean_size": 24.0}, "RPBE against r²SCAN+rVV10": {"on_each_member's_sign": {"agree": 3, "disagree": 0}, "on_each_pair's_order": {"agree": 3, "disagree": 0}, "mean_difference": 0.33, "mean_absolute_difference_as_percent_of_the_mean_size": 53.2, "mean_absolute_difference_in_changes_between_members_as_percent_of_their_mean_size": 8.0}}}]}